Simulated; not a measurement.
{"formula": "C16H13BrO4", "space_group": "P-1", "property": "electric field gradients and quadrupole couplings", "method": {"name": "r²SCAN+rVV10", "program": "dft", "known_error": "In our tests on 74 crystals, 83 quadrupole couplings of various elements lay typically 10% from the measured ones, and within 25% four times in five, though small ones can be far off."}, "notes": ["The gradients are for atoms at rest. Vzz is the tensor's principal value of largest size. A coupling is the size of eQVzz/h, for the isotope's tabulated quadrupole moment Q (Stone, IAEA, INDC(NDS)-0833, 2021). A site's number counts its element's sites in the structure's order.", "Our tests had no ²H. Where water or a CH₃, NH₃ or NH₄ group turns, a measured coupling is an average, and can be far smaller.", "The remaining notes are on the crystal's structure and ground state.", "In a crystal of molecules, the gap in r²SCAN+rVV10 was typically 35 to 45% narrower than by G₀W₀ in our tests."], "caution": "Some of these results are doubtful; see the notes after them.", "structure": {"cell": {"a": 7.842, "b": 7.643, "c": 11.152, "alpha": 86.99, "beta": 84.32, "gamma": 89.9}, "sites": [["C", "2i", 0.0287, 0.1281, 0.3485], ["C", "2i", 0.0451, 0.2317, 0.4455], ["C", "2i", 0.0583, 0.7631, 0.0154], ["C", "2i", 0.0863, 0.5244, 0.1636], ["C", "2i", 0.083, 0.4565, 0.7924], ["C", "2i", 0.1028, 0.7126, 0.4887], ["C", "2i", 0.1112, 0.2185, 0.9396], ["C", "2i", 0.1307, 0.9222, 0.683], ["C", "2i", 0.1593, 0.6357, 0.0686], ["C", "2i", 0.1833, 0.3256, 0.8426], ["C", "2i", 0.2647, 0.7596, 0.5192], ["C", "2i", 0.2771, 0.8655, 0.6165], ["C", "2i", 0.3601, 0.2918, 0.7936], ["C", "2i", 0.4086, 0.7283, 0.9427], ["C", "2i", 0.4072, 0.6034, 0.3374], ["C", "2i", 0.4241, 0.7061, 0.4487], ["H", "2i", 0.0894, 0.6341, 0.4119], ["H", "2i", 0.1104, 0.8451, 0.9387], ["H", "2i", 0.1403, 1.0069, 0.7568], ["H", "2i", 0.1385, 0.5414, 0.7179], ["H", "2i", 0.1653, 0.4227, 0.2006], ["H", "2i", 0.1703, 0.2635, 0.4716], ["H", "2i", 0.1906, 0.121, 0.9807], ["H", "2i", 0.3258, 0.6741, 0.2775], ["H", "2i", 0.3516, 0.4748, 0.3643], ["H", "2i", 0.3526, 0.7165, 0.8575], ["H", "2i", 0.4025, 0.9048, 0.6387], ["H", "2i", 0.3994, 0.8634, 0.9702], ["H", "2i", 0.4582, 0.3124, 0.0677], ["O", "2i", 0.3266, 0.6105, 0.0345], ["O", "2i", 0.4294, 0.4285, 0.7237], ["O", "2i", 0.4373, 0.1564, 0.8124], ["O", "2i", 0.4346, 0.2577, 0.5229], ["Br", "2i", 0.2301, 0.0491, 0.259]], "relaxed_in": "r²SCAN+rVV10", "starting_structure": "a measured one from the Crystallography Open Database"}, "values": {"sites": {"C1": {"Vzz_1e21_V_per_m2": -3.67, "asymmetry": 0.34}, "C2": {"Vzz_1e21_V_per_m2": 2.74, "asymmetry": 0.31}, "C3": {"Vzz_1e21_V_per_m2": 2.01, "asymmetry": 0.27}, "C4": {"Vzz_1e21_V_per_m2": 2.12, "asymmetry": 0.33}, "C5": {"Vzz_1e21_V_per_m2": 3.29, "asymmetry": 0.09}, "C6": {"Vzz_1e21_V_per_m2": 3.27, "asymmetry": 0.05}, "C7": {"Vzz_1e21_V_per_m2": 3.28, "asymmetry": 0.04}, "C8": {"Vzz_1e21_V_per_m2": 2.68, "asymmetry": 0.27}, "C9": {"Vzz_1e21_V_per_m2": -3.64, "asymmetry": 0.13}, "C10": {"Vzz_1e21_V_per_m2": 1.47, "asymmetry": 0.98}, "C11": {"Vzz_1e21_V_per_m2": 2.18, "asymmetry": 0.43}, "C12": {"Vzz_1e21_V_per_m2": 3.65, "asymmetry": 0.11}, "C13": {"Vzz_1e21_V_per_m2": -3.56, "asymmetry": 0.81}, "C14": {"Vzz_1e21_V_per_m2": 4.79, "asymmetry": 0.09}, "C15": {"Vzz_1e21_V_per_m2": 4.27, "asymmetry": 0.17}, "C16": {"Vzz_1e21_V_per_m2": 4.92, "asymmetry": 0.13}, "H1": {"Vzz_1e21_V_per_m2": 2.83, "asymmetry": 0.07, "isotope": "2H", "quadrupole_coupling_size_MHz": 0.196, "highest_NQR_line_MHz": 0.15}, "H2": {"Vzz_1e21_V_per_m2": 2.94, "asymmetry": 0.08, "isotope": "2H", "quadrupole_coupling_size_MHz": 0.203, "highest_NQR_line_MHz": 0.157}, "H3": {"Vzz_1e21_V_per_m2": 2.86, "asymmetry": 0.05, "isotope": "2H", "quadrupole_coupling_size_MHz": 0.198, "highest_NQR_line_MHz": 0.151}, "H4": {"Vzz_1e21_V_per_m2": 2.87, "asymmetry": 0.05, "isotope": "2H", "quadrupole_coupling_size_MHz": 0.198, "highest_NQR_line_MHz": 0.151}, "H5": {"Vzz_1e21_V_per_m2": 2.89, "asymmetry": 0.06, "isotope": "2H", "quadrupole_coupling_size_MHz": 0.2, "highest_NQR_line_MHz": 0.153}, "H6": {"Vzz_1e21_V_per_m2": 2.75, "asymmetry": 0.06, "isotope": "2H", "quadrupole_coupling_size_MHz": 0.19, "highest_NQR_line_MHz": 0.146}, "H7": {"Vzz_1e21_V_per_m2": 2.87, "asymmetry": 0.04, "isotope": "2H", "quadrupole_coupling_size_MHz": 0.198, "highest_NQR_line_MHz": 0.151}, "H8": {"Vzz_1e21_V_per_m2": 2.66, "asymmetry": 0.09, "isotope": "2H", "quadrupole_coupling_size_MHz": 0.184, "highest_NQR_line_MHz": 0.142}, "H9": {"Vzz_1e21_V_per_m2": 2.69, "asymmetry": 0.09, "isotope": "2H", "quadrupole_coupling_size_MHz": 0.186, "highest_NQR_line_MHz": 0.144}, "H10": {"Vzz_1e21_V_per_m2": 2.69, "asymmetry": 0.09, "isotope": "2H", "quadrupole_coupling_size_MHz": 0.186, "highest_NQR_line_MHz": 0.144}, "H11": {"Vzz_1e21_V_per_m2": 2.82, "asymmetry": 0.03, "isotope": "2H", "quadrupole_coupling_size_MHz": 0.195, "highest_NQR_line_MHz": 0.148}, "H12": {"Vzz_1e21_V_per_m2": 2.7, "asymmetry": 0.08, "isotope": "2H", "quadrupole_coupling_size_MHz": 0.187, "highest_NQR_line_MHz": 0.144}, "H13": {"Vzz_1e21_V_per_m2": 2.78, "asymmetry": 0.09, "isotope": "2H", "quadrupole_coupling_size_MHz": 0.192, "highest_NQR_line_MHz": 0.148}, "O1": {"Vzz_1e21_V_per_m2": 16.9, "asymmetry": 0.62, "isotope": "17O", "quadrupole_coupling_size_MHz": 10.5, "highest_NQR_line_MHz": 2.95}, "O2": {"Vzz_1e21_V_per_m2": 16.2, "asymmetry": 0.47, "isotope": "17O", "quadrupole_coupling_size_MHz": 10.0, "highest_NQR_line_MHz": 2.89}, "O3": {"Vzz_1e21_V_per_m2": -14.2, "asymmetry": 0.1, "isotope": "17O", "quadrupole_coupling_size_MHz": 8.81, "highest_NQR_line_MHz": 2.64}, "O4": {"Vzz_1e21_V_per_m2": -17.8, "asymmetry": 0.28, "isotope": "17O", "quadrupole_coupling_size_MHz": 11.0, "highest_NQR_line_MHz": 3.26}, "Br": {"Vzz_1e21_V_per_m2": 74.0, "asymmetry": 0.12, "Vzz_axis": "towards a neighbouring C", "isotope": "79Br", "quadrupole_coupling_size_MHz": 552, "highest_NQR_line_MHz": 277}}}, "ground_state": {"method": "r²SCAN+rVV10", "program": "dft", "energy_above_hull_meV_per_atom": 237, "magnetic_order": "none"}, "notes_on_the_results": {"notes": ["By Löwdin's projections, Br's p orbital along the axis of Vzz holds 1.19 electrons, and the two across it 1.93 each on average. These counts move charge from anions to cations, so they compare only between sites with like neighbours, and to about 0.03 electron. In our tests such counts followed large changes of a gradient, but not always those of about 10%.", "Where the asymmetry is near 1, Vzz's sign and axis say little.", "The remaining notes are on the crystal's structure and ground state.", "Its volume ends 7% smaller than in the measured structure from which it began. The calculation leaves out thermal and zero-point expansion."]}, "run_times": {"this_property": ["r²SCAN+rVV10 single point with electric field gradients (68 atoms, 64 k-points): 48 s on 16 vCPUs (Intel Xeon).", "r²SCAN+rVV10 single point (68 atoms, 64 k-points): 95 s on 16 vCPUs (Intel Xeon).", "Together these used 38 vCPU-minutes."]}}